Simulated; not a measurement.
{"formula": "WNi2Ir2", "space_group": "C2/m", "property": "a calculation that gave no result", "of": {"calculation": "magnetocrystalline anisotropy", "settings": {"functional": "r2SCAN", "self-consistent": false}}, "method": {"name": "magnetocrystalline anisotropy, for the crystal as relaxed in r²SCAN", "program": "dft"}, "caution": "The crystal's structure or ground state is in some doubt; see the notes after the results.", "structure": {"cell": {"a": 8.346, "b": 3.714, "c": 5.875, "beta": 134.08}, "sites": [["W", "2a", 0, 0, 0], ["Ni", "4i", 0.2022, 0, 0.8109], ["Ir", "4i", 0.4031, 0, 0.6012]], "relaxed_in": "r²SCAN", "starting_structure": "a calculated one from the Alexandria database"}, "ground_state": {"method": "r²SCAN", "program": "dft", "energy_above_hull_meV_per_atom": 105, "magnetic_order": "ferromagnetic", "kind_of_order_is_decided_in_this_method": false}, "notes_on_the_results": {"notes": ["The anisotropy is not settled, since the finest k-mesh gives K = 0.60 MJ/m³, but only to within about 0.41. Spin–orbit coupling is added to the collinear state by second variation. In r²SCAN the spin moments within atomic spheres are Ni 0.27, Ir 0.11 μB. The net spin moment gives μ₀M = 0.13 T. The finest k-mesh has 20,412 points, with 49 empty bands and a smearing of 0.1 eV.", "The remaining notes are on the crystal's structure and ground state.", "The magnetic order is undecided, since the lowest states are too close to rank with confidence. DFT often gives a metal weak moments that the real one lacks, so this one's may not be real.", "Spin–orbit coupling takes the ground state's largest spin moment from 0.29 to 0.20 μB."]}, "run_times": {"this_calculation": ["r²SCAN single point with force-theorem magnetic anisotropy, 3 runs (5 atoms, 756 k-points, spin-polarised): from 22 s to 8.6 min (20,412-point k-mesh for the non-self-consistent bands) on 16 vCPUs, summing to 10 min.", "pymatgen, Ewald sums of magnetic dipoles: 2 s on 4 vCPUs (AMD EPYC).", "Together these used 2.7 vCPU-hours."]}}